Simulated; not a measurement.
{"formula": "BaNiO3", "space_group": "P6_3/mmc", "property": "refractive index and optical absorption", "method": {"name": "r²SCAN+U by independent particles, moved to HSE06's gap, without excitons, local fields, phonons or spin–orbit coupling", "program": "dft", "known_error": "In our test on pyrite, in which so large a shift was set by d levels, this method put the edge of absorption over 1 eV too high."}, "notes": ["The onsets share the error of HSE06's gap. In our tests on eight compounds of Cr, Fe, Co or Ni without moments, HSE06's gap was always wider than the measured one, by 0.5 to 2.3 eV, about as much as it lay above plain r²SCAN's.", "The remaining notes are on the crystal's structure and ground state.", "In a compound of low-spin Fe, Co or Ni without moments, the gap in r²SCAN+U can be too wide as well as too narrow."], "caution": "Some of these results are doubtful; see the notes after them.", "structure": {"cell": {"a": 5.65, "c": 4.779}, "sites": [["Ba", "2c", "1/3", "2/3", 0.25], ["Ni", "2a", 0, 0, 0], ["O", "6h", 0.8531, 0.7062, 0.25]], "relaxed_in": "r²SCAN+U (U = 2.4 eV on Ni)", "starting_structure": "a calculated one from the Materials Project"}, "values": {"refractive_index_at_long_wavelengths": 2.35, "electronic_permittivity": 5.53, "refractive_index_at_589_nm": 2.51, "refractive_index_at_589_nm_by_polarisation": {"across c": 2.41, "along c": 2.72}, "birefringence_at_long_wavelengths": 0.257, "birefringence_at_589_nm": 0.316, "abbe_number": 10, "onset_of_direct_absorption_at_1_per_μm_eV": 3.49, "onset_above_band_gap_eV": 0.25, "onset_of_direct_absorption_at_10_per_μm_eV": 3.67, "direct_absorption_at_589_nm_per_μm": 0, "efficiency_of_an_ideal_solar_cell_0.5_μm_thick_by_direct_absorption_percent": 1.5}, "ground_state": {"method": "r²SCAN+U", "program": "dft", "energy_above_hull_meV_per_atom": 0, "magnetic_order": "none"}, "notes_on_the_results": {"notes": ["The shift to HSE06's gap, of 1.25 eV, is probably set by d or f levels. It would then be false for the other transitions, and this spectrum far from the real one.", "Every transition is moved up by 1.25 eV, which makes the least direct gap 3.25 eV, as in HSE06. That is also its band gap, to within 0.02 eV.", "The transition across r²SCAN+U's least direct gap, at Γ, is forbidden or nearly so: its Kane energy 2|p|²/m is under 0.01 eV. The first transition at that point whose mean Kane energy is 1 eV or more lies 2.18 eV higher.", "Some polarisation reaches 1 per μm at 3.40 eV, and at 3.53 eV all of them do, a spread of 0.14 eV. By axis, it is first reached at 3.53 eV across c and 3.40 eV along c.", "Up to 10 eV, the mean ε₂, smoothed, has peaks of 14 at 4.0 eV, 11 at 5.1 eV, 2.4 at 7.6 eV and 2.2 at 8.5 eV.", "If this gap lies between the filled and the empty d levels of Ni, HSE06 may overstate it, since in pyrite it sets such levels over 1 eV farther apart than GW does (Zhang and Jiang, 2021, Front. Chem. 9, 747972). The onsets would then be too high, and the index too low.", "The remaining notes are on the crystal's structure and ground state.", "The crystal's relaxation began in space group P6_3mc with 10 atoms in the primitive cell, and ended within 0.03 Å of the higher symmetry of space group P6_3/mmc."]}, "run_times": {"this_property": ["HSE06 single point with band energies (10 atoms, 80 k-points, bands at 2 k-points): 39 s on 16 vCPUs (AMD EPYC).", "r²SCAN+U single point with independent-particle optics, 2 runs (10 atoms, 392 k-points): 11 s (1 k-point for the optics, 35 empty bands) and 4.4 min (50 empty bands) on 4 vCPUs (AMD EPYC).", "Together these used 29 vCPU-minutes."]}}